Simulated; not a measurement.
{"formula": "BaSb2Te4", "space_group": "Cmcm", "property": "Bader charges", "method": {"name": "r²SCAN+rVV10, with Bader's analysis of the density", "program": "our DFT code", "known_error": "In our tests on over 100 crystals, our DFT code's and VASP's mean charges of an element differed by 0.01 e in the median, and by about 0.3 e at most, in perchlorates, where our DFT code's match a calculation with all the electrons."}, "notes": ["Sites are numbered by element in the order of the structure's list, and are given only where an element's atoms differ by 0.05 e or more.", "A Bader charge is not an oxidation state: in a salt it's usually smaller, and in an alloy it also counts how the atoms share the space.", "Our own script averages the atoms' charges, and gives any maximum of the density on a bond between two like atoms of a non-metal or metalloid to those atoms.", "The values leave out spin–orbit coupling.", "The remaining notes are on the crystal's structure and ground state.", "Without spin–orbit coupling, a narrow gap in r²SCAN+rVV10 of a compound of Sb, Te, Hg or Tl can be too wide as well as too narrow.", "With spin–orbit coupling a gap in r²SCAN+rVV10 is usually too narrow, so it needn't be nearer the real one than the gap without."], "structure": {"cell": {"a": 4.469, "b": 14.437, "c": 15.319}, "sites": [["Ba", "4c", 0, 0.108, 0.25], ["Sb", "8f", 0, 0.3651, 0.0664], ["Te", "4a", 0, 0, 0], ["Te", "4c", 0, 0.4335, 0.25], ["Te", "8f", 0, 0.2694, 0.6117]], "relaxed_in": "r²SCAN+rVV10", "starting_structure": "a calculated one from the Alexandria database"}, "values": {"mean_charges_e": {"Ba": 1.39, "Sb": 0.69, "Te": -0.7}, "charges_of_unlike_sites_e": {"Te1": -0.64, "Te2": -0.84, "Te3": -0.65}, "mean_basin_volumes_Å3": {"Ba": 29.1, "Sb": 25.3, "Te": 41.8}}, "ground_state": {"method": "r²SCAN+rVV10", "program": "our DFT code", "energy_above_hull_meV_per_atom": 67, "magnetic_order": "none"}, "run_times": {"this_property": ["Our DFT code, r²SCAN+rVV10 single point with Bader charges (14 atoms, 80 k-points): 54 s on 4 vCPUs (AMD EPYC)."]}}